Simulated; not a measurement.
{"formula": "Ta2RhAu", "space_group": "P4/mmm", "property": "electric field gradients and quadrupole couplings", "method": {"name": "r²SCAN", "program": "dft", "known_error": "These runs use's own PAW data, which differ from the ground state's."}, "notes": ["The gradients are for atoms at rest. Vzz is the tensor's principal value of largest size. A coupling is the size of eQVzz/h, for the isotope's tabulated quadrupole moment Q (Stone, IAEA, INDC(NDS)-0833, 2021).", "Spin–orbit coupling is left out, which can move the gradients at and beside Ta and Au. In our tests it moved some heavy elements' by next to nothing, and Bi's in Bi₂Se₃ by over half."], "caution": "Some of these results are doubtful; see the notes after them.", "structure": {"cell": {"a": 2.841, "c": 8.141}, "sites": [["Ta", "2g", 0, 0, 0.2345], ["Rh", "1c", 0.5, 0.5, 0], ["Au", "1d", 0.5, 0.5, 0.5]], "relaxed_in": "r²SCAN", "starting_structure": "a calculated one from the Alexandria database"}, "values": {"sites": {"Ta": {"Vzz_1e21_V_per_m2": 3.71, "asymmetry": 0.0, "isotope": "181Ta", "quadrupole_coupling_size_MHz": 285, "highest_NQR_line_MHz": 61.0}, "Rh": {"Vzz_1e21_V_per_m2": null}, "Au": {"Vzz_1e21_V_per_m2": -24.2, "asymmetry": 0.0, "Vzz_axis": "along c", "isotope": "197Au", "quadrupole_coupling_size_MHz": 320, "highest_NQR_line_MHz": 160}}}, "ground_state": {"method": "r²SCAN", "program": "dft", "energy_above_hull_meV_per_atom": 72, "magnetic_order": "none"}, "notes_on_the_results": {"notes": ["In 10²¹ V/m², Vzz comes out as −0.09 (asymmetry 0.00) at Rh. That isn't given as a value, since it changes much with the k-points.", "By Löwdin's projections in the DFT code, Au's d orbitals hold 9.52 electrons, and dxy + dx²−y² − (dxz + dyz)/2 − dz² is +0.06, with z along the axis of Vzz. These counts move charge from anions to cations, so they compare only between sites with like neighbours, and to about 0.03 electron. A positive imbalance makes Vzz more positive, but uneven p orbitals, which aren't counted, often outweigh it.", "The gradient at Au is less sure than the known error says. Those of linear gold(I) were 11 to 38% too small, and those of square-planar gold(III) up to 1.9 mm/s off, most of all where the measured one is near zero.", "At Ta, a coarser mesh of k-points may change the gradient by up to a quarter, or by 0.04 × 10²¹ V/m² where it is small."]}, "run_times": {"this_property": ["r²SCAN single point with electric field gradients (4 atoms, 15,138 k-points): 4.0 min on 4 vCPUs (Intel Xeon).", "r²SCAN single point with electric field gradients on a coarser k-mesh as a check (4 atoms, 5,600 k-points): 2.4 min on 4 vCPUs (Intel Xeon).", "r²SCAN single point (4 atoms, 3,240 k-points): 29 s on 4 vCPUs (Intel Xeon).", "Together these used 27 vCPU-minutes."]}}